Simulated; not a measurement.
{"formula": "C6H3N5", "space_group": "P2_1/c", "property": "band gap", "method": {"name": "HSE06, without phonons or spin–orbit coupling, but for the values that name the coupling", "program": "dft", "known_error": ""}, "notes": ["HSE06's band edges were sought on its k-mesh, at points where the ground state's bands lie at or near their edges, and where its own levels pointed to a narrower gap. So a place that symmetry doesn't fix is usually taken from those bands, and is only rough.", "Coordinates of k are in the reciprocal axes of the conventional cell."], "structure": {"cell": {"a": 8.706, "b": 10.154, "c": 6.988, "beta": 99.51}, "sites": [["C", "4e", 0.0808, 0.0138, 0.2405], ["C", "4e", 0.0805, 0.539, 0.2705], ["C", "4e", 0.1492, 0.6007, 0.8205], ["C", "4e", 0.1764, 0.1061, 0.165], ["C", "4e", 0.3096, 0.6236, 0.8278], ["C", "4e", 0.4011, 0.5334, 0.7548], ["H", "4e", 0.0771, 0.6727, 0.878], ["H", "4e", 0.3619, 0.7138, 0.8895], ["H", "4e", 0.4751, 0.0419, 0.7459], ["N", "4e", 0.149, 0.2219, 0.0774], ["N", "4e", 0.2128, 0.5582, 0.2818], ["N", "4e", 0.2872, 0.2378, 0.5379], ["N", "4e", 0.3307, 0.0778, 0.1755], ["N", "4e", 0.398, 0.1787, 0.0935]], "relaxed_in": "r²SCAN+rVV10", "starting_structure": "a measured one from the Crystallography Open Database"}, "values": {"band_gap_eV": 3.83, "gap_type": "indirect", "valence_top_at": "near k = (0.24, 0, 0.2)", "conduction_bottom_at": "Γ", "least_direct_gap_eV": 3.89, "least_direct_gap_at": "near k = (0.13, 0.01, 0.02)", "band_gap_with_spin_orbit_eV": 3.83}, "ground_state": {"method": "r²SCAN+rVV10", "program": "dft", "energy_above_hull_meV_per_atom": 381, "band_gap_eV": 3.1, "magnetic_order": "none"}, "notes_on_the_results": {"notes": ["At their nearest, the two edges' k-points lie 0.27 Å⁻¹ apart.", "Spin–orbit coupling doesn't change the gap in r²SCAN on this structure, and so is taken not to change HSE06's."]}, "run_times": {"this_property": ["HSE06 single point with band energies (56 atoms, 12 k-points, bands at 8 k-points): 29 s on 16 vCPUs (AMD EPYC).", "r²SCAN single point, 2 runs (56 atoms): 5 s (20 k-points) and 23 s (72 k-points) on 16 vCPUs.", "r²SCAN single point with band energies, 3 runs (56 atoms, 20 k-points): from 9 s (bands at 25 k-points) to 21 s (bands at 70 k-points) on 16 vCPUs (AMD EPYC), summing to 42 s.", "r²SCAN+SOC single point with band energies (56 atoms, 20 k-points, with a search for the band edges over many further k-points): 60 s on 16 vCPUs (Intel Xeon).", "Together these used 42 vCPU-minutes.", "Of these, the runs added for a study of the band edges with spin–orbit coupling (methods run: r²SCAN, r²SCAN+SOC) used 35 vCPU-minutes.", "A calculation may also rest on runs that weren't added for it."]}}